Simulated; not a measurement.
{"formula": "SrTiO3", "space_group": "P4mm", "property": "point defect", "of": {"defect": "Ti on Sr's site"}, "method": {"name": "DD-RSH-CAM supercell at one k-point, with the atoms held where r²SCAN left them after a search in PBEsol, and corrected for its size", "program": "Our DFT code for the hybrid's energies, with VASP 6.6.1 for the search and the defect's orbitals, our DFT code for the band gap and the permittivities, and pydefect 0.10.1 for the correction", "known_error": "This sort of defect wasn't checked systematically, but donors' levels deeper than 0.1 eV were 0.4 eV from measured ones on average, and anion vacancies' 0.2 eV. Those checks against measurement, and any on this hybrid's levels in the notes, took its energies from VASP, and weren't repeated with our DFT code's, which are used here."}, "notes": ["Where Ti has a partly filled d or f shell, its levels are less sure, since its structures and spins come from semilocal functionals, and a hybrid too can misplace such a shell.", "Only the nearest neighbours are listed, so longer bonds may be left out.", "The remaining notes are on the crystal's structure and ground state.", "The gap in r²SCAN is typically 20 to 30% too narrow, by our tests."], "caution": "Some of these results are doubtful; see the notes after them.", "structure": {"cell": {"a": 3.904, "c": 3.922}, "sites": [["Sr", "1a", 0, 0, 0], ["Ti", "1b", 0.5, 0.5, 0.4965], ["O", "1b", 0.5, 0.5, 0.0161], ["O", "2c", 0.5, 0, 0.516]], "relaxed_in": "r²SCAN", "starting_structure": "a calculated one from the Open Quantum Materials Database"}, "values": {"host_band_gap_eV": 4.32, "stable_charges": [2, 1, 0], "further_charges_may_be_stable": true, "transition_levels": [{"charges": "+2/+1", "above_valence_band_eV": 2.77, "below_conduction_band_eV": 1.55}, {"charges": "+1/0", "above_valence_band_eV": null, "below_conduction_band_eV": null}]}, "ground_state": {"method": "r²SCAN", "program": "our DFT code", "energy_above_hull_meV_per_atom": 0, "magnetic_order": "none"}, "notes_on_the_results": {"notes": ["By its imaginary polar vibration the perfect crystal would distort at 0 K, and these numbers are for the undistorted form.", "Charges from +2 to 0 were calculated, in a supercell of 60 atoms whose images lie 9.6 Å apart. There, at one mean-value k-point, away from Γ, VASP relaxed twelve defect structures with PBEsol, and then, with r²SCAN, the best at each charge that the defect held. A relaxation stops, often at its first step in the second functional, once it is predicted to gain under 4 meV more in the first or 8 meV in the second, and that gain is counted. One that runs out of steps may have up to 50 meV left. The size correction (after Kumagai and Oba) uses a static permittivity taken as 109 to over 200 by axis. In our DFT code's perturbation theory with r²SCAN a polar vibration is imaginary, at 51i cm⁻¹, so the crystal has no static permittivity of its own, and that vibration is taken as real and very soft.", "VASP then ran DD-RSH-CAM on three of the defect's structures and on the perfect cell, with the atoms held. Those are the states that were stable in r²SCAN or might become so, with any other spin that lay lowest in PBEsol but that neither of the two could hold, and the hybrid hasn't tested any other charge. The valence-band top is the perfect cell's highest level, moved by r²SCAN's step from its k-point to the true top, and the gap of 4.3 eV is DD-RSH-CAM's by our DFT code. DD-RSH-CAM's share of exact exchange falls from 100% at short range to 18% at long range, which is the inverse of the crystal's electronic permittivity, and is half way between at 0.3 Å. Where a band edge is made of d levels whose shell isn't full, DD-RSH-CAM's gap can be far too wide: by 1 to 3 eV in the monoxides from MnO to NiO (Liu et al., 2020, J. Phys.: Condens. Matter 32, 015502). In our tests it is 0.7 eV too wide in TiO₂, whose shell is empty, and in LiCoO₂, whose cobalt has no moment, it is 6.5 eV where HSE06 gives 4.2. Our DFT code then ran each of VASP's DD-RSH-CAM supercells again, with its own PAW files, starting from VASP's spins, and sought no other spin. The hybrid's energies and forces, the potentials for its size corrections and the perfect cell's levels are all our DFT code's. VASP's runs give only the shapes and heights of the defect's orbitals, which decide whether a state counts, and the atoms' shares of the spin.", "As the Fermi level rises through the gap, the defect's charge goes from +2 to +1, then 0. (+2/+1) lies 2.77 eV above the valence-band top and 1.55 eV below the conduction-band bottom. (+1/0) isn't settled: at a charge of 0, a further electron may well be held like the one before it, but this method can't show by how much. It isn't known whether the defect can turn negative.", "Counting from the valence-band top, the study from r²SCAN's energies, in HSE06's gap of 3.4 eV, has (+2/+1) at 2.60 eV; (+1/0) not settled. That puts (+2/+1) 0.76 eV below HSE06's conduction-band bottom. That study's energy at a charge of +1 isn't plain r²SCAN's, whose self-interaction tends to spread a carrier. The trapped electron's energy is taken from its orbital, as calculated in the same structure without that carrier. That study's figures are by VASP.", "At a charge of +2, it has 6 O at 1.91 to 2.90 Å, where Sr had 12 O at 2.72 to 2.81 Å (of which 6 O are now 3.01 to 3.67 Å away), and lies 1.0 Å off the site, and one O atom has moved 0.7 Å towards the defect's site. At a charge of +1, with one unpaired electron and 97% of the atoms' spin on one Ti, it has 6 O at 1.99 to 2.52 Å, where Sr had 12 O at 2.72 to 2.81 Å (of which 6 O are now 3.20 to 3.62 Å away), and lies 0.9 Å off the site.", "At a charge of +2, DD-RSH-CAM leaves a force of 1.0 eV/Å, net of any in the perfect cell, on an atom, so that state might gain up to some tenths of an eV by relaxing. With self-interaction taken out, the study in r²SCAN traps an electron 0.76 eV from the conduction-band bottom, at a charge of +1. Methods can differ by half an eV or more on such a carrier, even on one structure."]}, "run_times": {"this_property": ["Our DFT code, r²SCAN DFPT permittivity and Born charges with their ground state (5 atoms, 250 k-points, further k-points of its own for the field's response): 12 s on 4 vCPUs (AMD EPYC).", "Our DFT code, RPA@r²SCAN dielectric matrix at one q-point with its ground state (5 atoms, 8 k-points, 536 empty bands, 150 eV screening cutoff): 9 s on 4 vCPUs (AMD EPYC).", "Our DFT code, DD-RSH-CAM single point (5 atoms, 128 k-points): 12 s on 16 vCPUs (AMD EPYC).", "Our DFT code, DD-RSH-CAM's screened stand-in single point with band energies (5 atoms, 128 k-points, bands at 2 k-points): 14 s on 16 vCPUs (AMD EPYC).", "Our DFT code, r²SCAN single point, 2 runs (5 atoms): 5 s (128 k-points) and 13 s (588 k-points) on 4 vCPUs.", "Our DFT code, HSE06 single point with band energies (5 atoms, 128 k-points, bands at 2 k-points): 11 s on 16 vCPUs (AMD EPYC).", "Our DFT code, r²SCAN single point with band energies (5 atoms, 384 k-points, bands at 4 k-points): 6 s on 4 vCPUs (AMD EPYC).", "Our DFT code, r²SCAN DFPT Γ-point phonons, permittivity and Born charges with their ground state (5 atoms, 250 k-points, further k-points of its own for the field's response): 21 s on 4 vCPUs (AMD EPYC).", "pydefect, finite-size charge corrections, 20 runs: 2 to 5 s each on 4 vCPUs (AMD EPYC), summing to 60 s.", "Our DFT code, DD-RSH-CAM single point of a supercell, 4 runs (60 atoms, 1 k-point): from 87 s to 8.1 min (spin-polarised) on 4 vCPUs (Intel Xeon), summing to 17 min.", "Its runs, timed or not, include those on the perfect crystal, and the semilocal search for the defect's structures."]}}